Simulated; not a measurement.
{"formula": "MoPt6In", "space_group": "P4/mmm", "property": "electric field gradients and quadrupole couplings", "method": {"name": "r²SCAN", "program": "dft", "known_error": "These runs use the DFT code's usual PAW data, as the ground state did."}, "notes": ["The gradients are for atoms at rest. Vzz is the tensor's principal value of largest size. A coupling is the size of eQVzz/h, for the isotope's tabulated quadrupole moment Q (Stone, IAEA, INDC(NDS)-0833, 2021). A site's number counts its element's sites in the structure's order.", "Spin–orbit coupling is left out, which can move the gradients at and beside Pt and In. In our tests it moved some heavy elements' by next to nothing, and Bi's in Bi₂Se₃ by over half.", "The gradients are those of the magnetic state, whose order, uneven filling of the orbitals or slight distortion can give a site a gradient or an asymmetry that the structure's symmetry forbids. Where it makes a site's atoms differ, the largest is given. An NQR line leaves out the hyperfine field of that order, which would split it.", "The remaining notes are on the crystal's structure and ground state.", "r²SCAN can give a metal moments that are too large, or that the real one lacks, and can choose the wrong order."], "caution": "Some of these results are doubtful; see the notes after them.", "structure": {"cell": {"a": 3.971, "c": 7.992}, "sites": [["Mo", "1a", 0, 0, 0], ["Pt", "1c", 0.5, 0.5, 0], ["Pt", "1d", 0.5, 0.5, 0.5], ["Pt", "4i", 0, 0.5, 0.2383], ["In", "1b", 0, 0, 0.5]], "relaxed_in": "r²SCAN", "starting_structure": "a calculated one from the Alexandria database"}, "values": {"sites": {"Mo": {"Vzz_1e21_V_per_m2": -2.55, "asymmetry": 0.0, "isotope": "95Mo", "quadrupole_coupling_size_MHz": 1.36, "highest_NQR_line_MHz": 0.407}, "Pt1": {"Vzz_1e21_V_per_m2": -6.78, "asymmetry": 0.0, "Vzz_axis": "along c"}, "Pt2": {"Vzz_1e21_V_per_m2": -11.6, "asymmetry": 0.0, "Vzz_axis": "along c"}, "Pt3": {"Vzz_1e21_V_per_m2": -11.2, "asymmetry": 0.03, "Vzz_axis": "at right angles to c"}, "In": {"Vzz_1e21_V_per_m2": 1.88, "asymmetry": 0.0, "isotope": "115In", "quadrupole_coupling_size_MHz": 35.2, "highest_NQR_line_MHz": 5.86}}}, "ground_state": {"method": "r²SCAN", "program": "dft", "energy_above_hull_meV_per_atom": 20, "magnetic_order": "ferromagnetic", "kind_of_order_is_decided_in_this_method": false}, "notes_on_the_results": {"notes": ["By Löwdin's projections in the DFT code, Pt1's d orbitals hold 8.91 electrons, and dxy + dx²−y² − (dxz + dyz)/2 − dz² is −0.08, with z along the axis of Vzz; Pt2's d orbitals hold 9.08 electrons, and dxy + dx²−y² − (dxz + dyz)/2 − dz² is +0.03, with z along the axis of Vzz; Pt3's d orbitals hold 8.97 electrons, and dxy + dx²−y² − (dxz + dyz)/2 − dz² is −0.02, with z along the axis of Vzz. These counts move charge from anions to cations, so they compare only between sites with like neighbours, and to about 0.03 electron. A positive imbalance makes Vzz more positive, but uneven p orbitals, which aren't counted, often outweigh it.", "The gradient at Pt1, Pt2 and Pt3 is what is left of large parts that cancel.", "At Mo and In, a coarser mesh of k-points may change the gradient by up to a quarter, or by 0.04 × 10²¹ V/m² where it is small.", "We haven't compared a gradient at Pt1, Pt2 and Pt3 with measurement, so the known error doesn't cover it.", "The remaining notes are on the crystal's structure and ground state.", "The magnetic order is undecided, since the lowest states are too close to rank with confidence."]}, "run_times": {"this_property": ["r²SCAN single point with electric field gradients (8 atoms, 3,150 k-points, spin-polarised): 36 s on 16 vCPUs (Intel Xeon).", "r²SCAN single point with electric field gradients on a coarser k-mesh as a check (8 atoms, 1,440 k-points, spin-polarised): 1.9 min on 4 vCPUs (Intel Xeon).", "r²SCAN single point (8 atoms, 1,024 k-points, spin-polarised): 26 s on 16 vCPUs (AMD EPYC).", "Together these used 24 vCPU-minutes."]}}